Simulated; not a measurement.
{"formula": "SiC", "crystal": "3C-SiC", "space_group": "F-43m", "property": "the lattice thermal conductivity of a pure crystal", "method": {"programs": "VASP 6.6.1 for the forces, phono3py 4.13 for three-phonon scattering and the Boltzmann equation, FourPhonon 1.3 for four-phonon scattering, and our own scripts for the sum over the three lowest branches, isotope scattering (by Tamura's formula), relaxations and force constants", "steps": ["The pure crystal was relaxed in each method, at 0 K and with no thermal expansion. HSE06's was relaxed in r²SCAN with the hybrid's change in the forces and stress added, as found in a supercell of 64 atoms.", "Its harmonic force constants come from moving each atom by ±0.02 Å, in r²SCAN in a supercell of 216 atoms. HSE06's and PBEsol's are those, plus the method's own difference from r²SCAN in 64 atoms. Each supercell has one k-point, away from Γ, and a cutoff of 420 eV. The dipoles' long-range part has VASP's Born charges in PBEsol, and the electronic permittivity in r²SCAN from our DFT code. It's multiplied by 1.02 in HSE06 and 0.92 in PBEsol, as fitted to their distant force constants.", "Its third- and fourth-order constants were fitted to the forces in small, randomly shaken supercells, in r²SCAN and in PBEsol. HSE06 has no fit of its own. It takes r²SCAN's, with the third order multiplied by 1.02, the ratio of the two methods' cubic forces in one shaken supercell.", "The conductivity is the lattice's alone, with three-phonon, four-phonon and natural isotope scattering, and is a mean over directions unless one is named. Relaxation times were summed over a mesh of 29,791 wavevectors, except in the three lowest branches, which our own script summed over 6,000 distinct ones that crowd towards Γ. There the three- and four-phonon rates are interpolated, with the three-phonon ones near Γ calculated on meshes two and four times as fine. For longer waves than were calculated, both are taken to fall as the square of the frequency. What the full solution of the Boltzmann equation adds to the relaxation times' result was taken from a mesh of 9,261 wavevectors, and the tunnelling between branches was added."], "known_error": "Against measurements on 12 pure diamond, zincblende and wurtzite crystals at 300 K, the conductivity is typically off by 6% in r²SCAN, 7% in HSE06 and 8% in PBEsol, and ten are within 20% in every method. CdTe and ZnTe are 22 to 64% too high, though those samples conduct about a quarter less than handbooks give. No oxide, and no other structure, was among them. "}, "results": {"r²SCAN": {"mean_conductivity_W_per_m_K": {"200 K": 921, "300 K": 477, "400 K": 317, "600 K": 190}, "at_300_K_W_per_m_K": {"with no isotope scattering": 556, "with boundaries that limit free paths to 20 nm": 37.9, "with boundaries that limit free paths to 100 nm": 115, "with boundaries that limit free paths to 1000 nm": 282}, "below_which_10_50_and_90_percent_of_the_heat_is_carried_by_relaxation_times_at_300_K": {"frequency_THz": [1.3, 5.7, 11], "free_path_nm": [68, 470, 18000]}, "highest_phonon_THz": 29.3, "the_three_speeds_of_sound_averaged_over_directions_km_per_s": [7.46, 8.67, 12.6]}, "HSE06": {"mean_conductivity_W_per_m_K": {"200 K": 986, "300 K": 517, "400 K": 344, "600 K": 207}, "at_300_K_W_per_m_K": {"with no isotope scattering": 613, "with boundaries that limit free paths to 20 nm": 39.1, "with boundaries that limit free paths to 100 nm": 121, "with boundaries that limit free paths to 1000 nm": 305}, "below_which_10_50_and_90_percent_of_the_heat_is_carried_by_relaxation_times_at_300_K": {"frequency_THz": [1.4, 5.8, 11], "free_path_nm": [76, 510, 17000]}, "highest_phonon_THz": 29.8, "the_three_speeds_of_sound_averaged_over_directions_km_per_s": [7.4, 8.66, 12.7]}, "PBEsol": {"mean_conductivity_W_per_m_K": {"200 K": 892, "300 K": 463, "400 K": 306, "600 K": 182}, "at_300_K_W_per_m_K": {"with no isotope scattering": 540, "with boundaries that limit free paths to 20 nm": 37.5, "with boundaries that limit free paths to 100 nm": 113, "with boundaries that limit free paths to 1000 nm": 279}, "below_which_10_50_and_90_percent_of_the_heat_is_carried_by_relaxation_times_at_300_K": {"frequency_THz": [1.4, 5.5, 11], "free_path_nm": [74, 510, 14000]}, "highest_phonon_THz": 28.6, "the_three_speeds_of_sound_averaged_over_directions_km_per_s": [7.11, 8.35, 12.3]}}, "agreement": "Beside r²SCAN's mean conductivity at 300 K, HSE06's is 8.4% higher and PBEsol's is 3% lower. Both take part of their force constants from r²SCAN, so the three aren't independent.", "structure": {"cell_in_Å": {"r²SCAN": {"a": 4.354}, "HSE06": {"a": 4.344}, "PBEsol": {"a": 4.358}}, "sites_in_r²SCAN": [["Si", "4a", 0.0, 0.0, 0.0], ["C", "4c", 0.25, 0.25, 0.25]], "starting_structure": "a measured one from the Crystallography Open Database"}, "run_times": ["r²SCAN relaxation of the host in VASP (2 atoms): 58 s on 16 vCPUs (AMD EPYC).", "r²SCAN single point of the host's supercell in VASP, 10 runs (64 to 216 atoms): 23 to 248 s each on 32 vCPUs (AMD EPYC, Intel Xeon).", "r²SCAN force constants of the host in VASP, 2 runs (216 atoms): 828 to 1,135 s each on 32 vCPUs (AMD EPYC).", "the choice of shaken supercells: 2 s on 4 vCPUs (AMD EPYC).", "r²SCAN forces in a shaken supercell of the host in VASP, 38 runs (16 to 32 atoms): 60 to 196 s each on 16 vCPUs (AMD EPYC, Intel Xeon).", "PBEsol relaxation of the host in VASP (2 atoms): 35 s on 16 vCPUs (AMD EPYC).", "PBEsol Born charges of the host in VASP (2 atoms): 193 s on 32 vCPUs (AMD EPYC).", "the fit of the host's anharmonic force constants, 2 runs: 3 s each on 16 vCPUs (AMD EPYC).", "three-phonon and isotope scattering in phono3py, 3 runs: 428 to 474 s each on 16 vCPUs (AMD EPYC).", "four-phonon scattering in FourPhonon, 12 runs: 13 to 22 s each on 16 vCPUs (AMD EPYC, Intel Xeon).", "three-phonon scattering near Γ, on finer meshes, in phono3py, 9 runs: 75 to 174 s each on 16 vCPUs (AMD EPYC, Intel Xeon).", "the pure crystal's Boltzmann equation in phono3py, 3 runs: 193 to 289 s each on 16 vCPUs (AMD EPYC, Intel Xeon).", "HSE06 single point of the host's supercell in VASP, 20 runs (64 atoms): 62 to 93 s each on 32 vCPUs (AMD EPYC, Intel Xeon).", "r²SCAN relaxation of the host, with the hybrid's change in its forces and stress added, in VASP, 2 runs (2 atoms): 28 to 55 s each on 16 vCPUs (AMD EPYC).", "HSE06 force constants of the host in VASP, 2 runs (64 atoms): 218 to 237 s each on 32 vCPUs (AMD EPYC).", "r²SCAN force constants of the host in VASP, 2 runs (64 atoms): 158 to 187 s each on 16 vCPUs (AMD EPYC).", "PBEsol single point of the host's supercell in VASP, 3 runs (64 atoms): 16 to 44 s each on 32 vCPUs (AMD EPYC, Intel Xeon).", "PBEsol force constants of the host in VASP, 2 runs (64 atoms): 71 to 86 s each on 16 vCPUs (AMD EPYC, Intel Xeon).", "PBEsol forces in a shaken supercell of the host in VASP, 38 runs (16 to 32 atoms): 32 to 171 s each on 16 vCPUs (AMD EPYC, Intel Xeon)."]}